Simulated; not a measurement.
{"formula": "RbGdAgTe3", "space_group": "Cmcm", "property": "Bader charges", "method": {"name": "r²SCAN+rVV10, with Bader's analysis of the density", "program": "our DFT code", "known_error": "In our tests on over 100 crystals, our DFT code's and VASP's mean charges of an element differed by 0.01 e in the median, and by about 0.3 e at most, in perchlorates, where our DFT code's match a calculation with all the electrons."}, "notes": ["Sites are numbered by element in the order of the structure's list, and are given only where an element's atoms differ by 0.05 e or more.", "A Bader charge is not an oxidation state: in a salt it's usually smaller, and in an alloy it also counts how the atoms share the space.", "Our own script averages the atoms' charges, and gives any maximum of the density on a bond between two like atoms of a non-metal or metalloid to those atoms.", "Electrons between the atoms, as in an electride, count as an atom's unless the density has a maximum there.", "The values leave out spin–orbit coupling."], "caution": "The crystal's structure or ground state is in some doubt; see the notes after the results.", "values": {"mean_charges_e": {"Rb": 0.79, "Ag": 0.0, "Gd": 1.72, "Te": -0.84}, "charges_of_unlike_sites_e": {"Te1": -0.74, "Te2": -0.88}, "mean_basin_volumes_Å3": {"Rb": 28.7, "Ag": 22.8, "Gd": 18.4, "Te": 44.4}}, "structure": {"cell": {"a": 4.323, "b": 16.517, "c": 11.37}, "sites": [["Rb", "4c", 0, 0.2475, 0.25], ["Ag", "4c", 0, 0.5337, 0.25], ["Gd", "4a", 0, 0, 0], ["Te", "4c", 0, 0.9253, 0.25], ["Te", "8f", 0, 0.3701, 0.5513]], "relaxed_in": "r²SCAN+rVV10", "starting_structure": "a calculated one from the Open Quantum Materials Database"}, "ground_state": {"method": "r²SCAN+rVV10", "program": "our DFT code", "energy_above_hull_meV_per_atom": 63, "magnetic_order": "ferromagnetic", "kind_of_order_is_decided_in_this_method": false}, "notes_on_the_results": {"notes": ["The remaining notes are on the crystal's structure and ground state.", "The magnetic order is undecided, since the lowest states are too close to rank with confidence.", "r²SCAN+rVV10 can choose the wrong magnetic order in a metal."]}, "run_times": {"this_property": ["Our DFT code, r²SCAN+rVV10 single point with Bader charges (12 atoms, 320 k-points, spin-polarised): 60 s on 16 vCPUs (AMD EPYC)."]}}